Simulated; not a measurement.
{"formula": "YAlB4", "space_group": "Pbam", "property": "optical response and colour of a metal", "method": {"name": "r²SCAN", "program": "dft", "known_error": "In our tests on 21 metals, its reflectance near 633 nm missed the measured one by 4 percentage points in the median, but by 19 to 28 in copper, TiN and AuAl₂, and in an earlier test by 38 in VN."}, "notes": ["The spectrum is that of independent particles, without local fields or spin–orbit coupling. The free electrons' damping isn't calculated, but taken as 0.1 eV. The transitions between bands are smeared by 0.1 eV, and their lifetimes, which would smooth peaks and dips, are left out.", "The lowest plasmon is taken as the first energy at which ε₁ rises through zero with an ε₂ under 2, or under 5 if that zero is sharp. The strongest peak of energy loss can lie far higher. Over 8 eV ε₁ often grazes zero, so the plasmon can be many eV wide, and another zero could have counted. Its energy hasn't been tested against measurement."], "values": {"unscreened_plasma_energy_of_free_electrons_eV": 4.09, "least_unscreened_plasma_energy_over_polarisations_eV": 3.24, "polarisation_of_plasmon_and_onset": "along c", "lowest_plasmon_eV": 18.9, "interband_onset_eV": null, "reflectance_percent": {"450 nm": 41, "550 nm": 45, "633 nm": 49, "650 nm": 49}, "permittivity_at_633_nm": {"ε1": 0.0, "ε2": 9.9}, "interband_ε2": {"0.5 eV": 85, "0.75 eV": 42, "1 eV": 25, "1.25 eV": 16, "1.5 eV": 14, "2 eV": 9.6, "3 eV": 11, "5 eV": 9.3}, "colour_CIELAB": {"L*": 73, "a*": 1, "b*": 4, "C*": 5}, "sunlight_absorbed_by_an_opaque_piece_percent": 46, "daylight_through_a_10_nm_film_percent": 36, "width_of_hyperbolic_range_eV": 0.04, "absorption_of_a_small_sphere_in_water_um2_per_um3": {"400 to 700 nm": 16, "700 to 1350 nm": 6.5}, "mean_interband_ε2_from_800_to_2500_nm": 32}, "structure": {"cell": {"a": 5.952, "b": 11.533, "c": 3.565}, "sites": [["Y", "4g", 0.1285, 0.1502, 0], ["Al", "4g", 0.1372, 0.4103, 0], ["B", "4h", 0.0266, 0.6922, 0.5], ["B", "4h", 0.1131, 0.5467, 0.5], ["B", "4h", 0.134, 0.9692, 0.5], ["B", "4h", 0.211, 0.8129, 0.5]], "relaxed_in": "r²SCAN", "starting_structure": "a calculated one from the Alexandria database"}, "ground_state": {"method": "r²SCAN", "program": "dft", "energy_above_hull_meV_per_atom": 13, "magnetic_order": "none"}, "notes_on_the_results": {"notes": ["A reflectance is a flat surface's at normal incidence, and the colour is that of its mirror reflection in daylight. They and ε are means over polarisations. The film is free-standing, and the sunlight is AM1.5G. The sphere is far smaller than the wavelength, and a value for a range is a mean over photon energy.", "The crystal is so anisotropic that the film is calculated from the whole tensor of ε, and not from its mean. The film's value is the daylight that passes through flat grains which are much wider than the wavelength, averaged over all their orientations, for unpolarised light that falls face on. A single crystal 10 nm thick would pass 32 to 40%, depending on its orientation. A film whose grains are far smaller than its thickness would pass 37%, by Bruggeman's effective medium. We haven't tested either model of the grains against a measured film, and grains of a size between them can give a value outside both.", "The free electrons' plasma energy is 4.09 eV (3.2 along a, 3.3 along b and 5.4 along c). The plasmon is given for light polarised along c, where the crystal conducts best. That polarisation's ε₁ first rises through zero at 3.83 eV, but with an ε₂ of 7.0 that is too damped to count as a plasmon. The lowest zero that is sharp, or has little loss, is the plasmon at 18.90 eV.", "Up to 8 eV, the mean ε₂ of the transitions between bands has a local peak of 11 at 3.4 eV. For light polarised along c, the ε₂ of the transitions between bands is already over 1 at 0.3 eV, the lowest energy that is looked at, so no onset is given. A clear window, in which it stays under 1 just above the plasmon, is looked for only where the plasmon lies under 5 eV.", "At 633 nm, by axis, ε is 6.8 + 8.0i along a, 6.3 + 12i along b and −13 + 10i along c. Depending on the polarisation, it reflects 32% along a, 39% along b and 74% along c, a contrast of 42 points.", "The absorption of a small sphere of it in water has no strong, clear peak between 0.5 and 5 eV, but rises to 39 μm² per μm³ by 5 eV. The sphere's plasmon needs ε₁ near −3.5 and a small ε₂.", "From 1.12 eV to 3.83 eV, ε₁ is negative for one polarisation and positive for another, and that is the widest of several such stretches. But to count as hyperbolic it has to be larger in size than ε₂ in both, and no such range is 0.05 eV wide. Within that stretch it comes nearest at 2.12 eV, where ε is 8.4 + 8.3i along a, 5.7 + 11i along b and −9.3 + 9.2i along c."]}, "run_times": {"this_property": ["r²SCAN single point with independent-particle optics (24 atoms, 240 k-points, 120-point k-mesh for the optics, 157 bands, k·p interpolation between the k-points): 65 s on 16 vCPUs (Intel Xeon)."]}}